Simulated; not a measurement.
{"title": "F₂ breaking the Si–Ge back bond of (*Ge)₂(*GeF)SiF, on Si(100)-(2×1), with one F on each dimer atom", "sort": "cleavage of a back bond", "process": "chemical etching, by neutral molecules or atoms in a vacuum, with no ions, light or solvent", "equation": "(*Ge)₂(*GeF)SiF + F₂(g) → (*Ge)(*GeF)SiF₂ + *GeF", "notation": "A star marks an atom that is bound to the rest of the solid, a dot a dangling bond, and (g) one molecule or atom in the gas.", "surface": "Si(100)-(2×1), with one F on each dimer atom. Ge took the place of three of the Si atoms that bind the reacting atom to the solid.", "molecules": ["F₂, fluorine"], "series": [{"series": "A molecule breaks one of a surface atom's bonds (the proton's relay: none; the surface: Si(100)-(2×1), with one F on each dimer atom; the site: 1; the bond: to *Ge (a back bond); the atom's end groups: F; the atom's bonds to the solid: 3; the atom's replaced neighbours: 3 Ge)", "what_changes": "the etchant", "here": "F₂"}, {"series": "A molecule breaks one of a surface atom's bonds (the etchant: F₂; the proton's relay: none; the surface: Si(100)-(2×1), with one F on each dimer atom; the site: 1; the atom's end groups: F; the atom's bonds to the solid: 3; the atom's replaced neighbours: 3 Ge; the kind of bond: one to the solid)", "what_changes": "the bond", "here": "to *Ge (a back bond)"}, {"series": "A molecule breaks one of a surface atom's bonds (the etchant: F₂; the proton's relay: none; the surface: Si(100)-(2×1), with one F on each dimer atom; the site: 1; the atom's end groups: F; the atom's bonds to the solid: 3; the kind of bond: one to the solid)", "what_changes": "the atom's replaced neighbours, and where an atom has unlike bonds the one that breaks", "here": "3 Ge, bond to *Ge (a back bond)"}, {"series": "A molecule breaks one of a surface atom's bonds (the etchant: F₂; the proton's relay: none; the surface: Si(100)-(2×1), with one F on each dimer atom; the site: 1; the atom's end groups at first: F; the atom's replaced neighbours: 3 Ge; the kind of bond: one to the solid; the earlier steps' gas: F₂)", "what_changes": "the number of earlier steps on that atom, and where an atom has unlike bonds the one that breaks", "here": "0, (*Ge)₂(*GeF)SiF, bond to *Ge (a back bond)"}, {"series": "A molecule breaks one of a surface atom's bonds (the etchant: X₂; the proton's relay: none; the surface: Si(100)-(2×1), with one X on each dimer atom; the site: 1; the bond: to *Ge (a back bond); the atom's end groups: X; the atom's bonds to the solid: 3; the atom's replaced neighbours: 3 Ge)", "what_changes": "the halogen X", "here": "F"}], "method": {"slab": "The slab was cut from the bulk crystal, with 7 atomic layers and an H-capped back. The lowest 2 layers and their H are held. For this record DFT relaxed all but the 32 held atoms of the slab's 80 (Ge₃Si₅₃H₁₆F₈), in a periodic cell of 10.87 by 10.87 Å at 90° (1.18 nm²) that is 22.5 Å high. The cell's sides and the held atoms' places were set beforehand, with our DFT code, another plane-wave PAW code.", "dft": "Plane-wave PAW DFT in VASP 6.6.1, with a cutoff of 500 eV, a 2×2 mesh of k-points shifted from Γ by 0.5 and 0.5 of a step, Gaussian smearing of 0.01 eV and a dipole correction. Each gas is one molecule in a box, at the same cutoff. The PAW datasets are VASP's F_GW_new, Ge_d, H_GW and Si, whose projectors are applied in real space on slabs. Structures were converged on r²SCAN+rVV10's own forces, to 0.03 eV/Å unless a doubt says otherwise, by our optimiser, in which a learned potential only chooses the next point. Each energy is then a single point from a fresh start, with its total moment held at a whole number. Where a closed shell on a slab had orbitals that polarise easily, or a narrow gap, a start with opposed moments was tried too, and a triplet if that won, if the gap was narrow or, in r²SCAN+rVV10, if one atom had filled and empty levels close together. A molecule with a small gap was tried at other total moments. Other methods began from r²SCAN+rVV10's moments, and on a slab kept an open shell's total. The lowest state is given, and that search can miss a lower one. The values in HSE06-D3(BJ), rev-vdW-DF2 and RPBE are such single points on r²SCAN+rVV10's structures, and not those methods' own minima or saddles. RPBE has no dispersion term, so can put a state that dispersion binds, as it does a large adsorbed molecule, far too high. Short launches in RPBE start each run, seed its spins, and print the charges of r²SCAN+rVV10's orbitals, which they then hold still. Their energies and forces, of which VASP can warn, aren't used. HSE06's exact exchange is on VASP's coarser grid (PRECFOCK = Fast), which by an estimate puts about 1% of such cases off by 0.02 to 0.05 eV, or over 10% of a small value.", "search": "Paths were searched with the potential PET-MAD (PET-MAD-S 1.6, learned from r²SCAN without spin), with D3(BJ) added. From 2 choices of reacting atoms it relaxed 80 poses with the bonds half made, tried to climb from 16 of them to saddles, and drove the bonds from 26 other starts, and found 0 paths. A path, or another reaction altogether, may exist. Beside those counts, a second search from 40 new starts, with another learned potential, offered DFT no further path. Paths that begin after some other reaction were refused. That was so for 19 of the first search's tries, so another reaction may come first. Products with no other broken bond were also sought from every side of the bond. A further try sought open lines along which to lead the etchant to the bond, but none looked promising in PET-MAD, so DFT followed none.", "zero_point_terms": "They are harmonic, from the vibrations of 10 atoms at and around the reacting bonds, with all the others held. DFT's are from central differences of 0.03 Å, which soften the turning of an X–H, so that a free H₂'s or HF's reads up to about 200i cm⁻¹. "}, "known_errors": ["Where 17 saddles from the same search were set against experiments, mostly for small molecules on silicon and metals, r²SCAN+rVV10's energy from the gas was off by 0.38 eV on average (70% of their mean size), and too low in 16. Against seven measured activation energies of eliminations from silanes, halodisilanes and germanes in the gas, r²SCAN+rVV10 with zero-point terms was off by 0.18 eV on average (8%), and missed our mark on the changes between like reactions (0.28 eV off, or about 100% of their mean size). On those molecules ωB97M-V (7%) and CCSD(T) (5%) met our marks. The highest step of one atom's removal didn't predict the measured activation energies of eight whole etches of Si and SiO₂, and missed our mark. Three of those, all by halogens or their atoms, had a stage for which no path to a stable product was found, and the other five were off by 0.8 eV on average (about 80%). These checks, and any counts of repeated searches, are from calculations in our DFT code, another code. The quickest 26 of 28 steps that were searched afresh in both codes had the same sort of outcome, though in one a search found only a part of the path. Their r²SCAN+rVV10 barriers and other energies differed by a mean 0.018 eV (under 2%), and by at most 0.05 eV but for two reaction energies (0.13 and 0.28 eV), whose searches probably found different products. The other 2 weren't compared.", "In a random 44 steps with a whole barrier, a harder search from another seed moved that by a mean 0.04 eV (3%), and lowered no highest saddle by over 0.05 eV, but in two it found only a barrier 0.3 or 0.5 eV (5 or 48%) higher. Of eight with a partial or stray path, it lowered one by 1.05 eV (75% of those barriers' mean). Of 11 with no barrier, it gave a saddle in one. ", "Energies are electronic ones, extrapolated to no smearing, with no zero-point, thermal or entropy terms and no spin–orbit coupling. They hold for this slab and coverage, and the slab's size wasn't varied for this case."], "doubts": ["In this step both of the molecule's halves form new bonds. A step in which one atom is taken and the rest escapes as a radical wasn't searched, and may be easier."], "reacting_bonds": {"mechanism_searched": "The reacting Si atom gains F, and the Ge atom from which it parts gains F.", "where_the_product's_search_began": "directly", "bonds_to_form": ["Si49–F81", "Ge48–F82"], "bonds_to_break": ["F81–F82", "Si49–Ge48"]}, "outcome": "No path for this step was found, so the barrier is unknown. The search ended thus: “The search with the potential found no path.” The product is the lowest that a separate search with the potential found, relaxed by DFT. But a freer search for the etchant's first reaction there, which has a record of its own, did find a path on which this bond parts.", "values": [{"quantity": "barrier", "definition": "No path was found.", "eV": null}, {"quantity": "reaction energy", "definition": "The energy of the surface after the step less that of the reactants apart. It's negative where the step releases energy.", "eV": {"r²SCAN+rVV10": -6.6, "HSE06-D3(BJ)": -6.26, "rev-vdW-DF2": -6.22, "RPBE": -5.56}, "agreement": "The slab's 3 methods with dispersion agree on the sign, and span 0.38 eV, or 6% of r²SCAN+rVV10's value. RPBE, without dispersion, has the same sign as r²SCAN+rVV10.", "zero_point_term_to_add_eV": {"r²SCAN+rVV10": 0.06}}], "states": {"about": "All of these are r²SCAN+rVV10's, unless a key names another method. An atom's number is its place in the cell, and a bonded neighbour is any atom within about 1.3 times the sum of the covalent radii, which at a saddle can be a mere contact. Energies count from the surface before the step, with any arriving gas far away. A slab's gap and edges are those of the whole thin slab at its k-points, surface states and underside included, so they aren't the material's own. Those points omit Γ, so they can overstate even the slab's gap, and serve only to compare states. Where a molecule has no bound empty level, its LUMO is a state of its box. The dipole is the whole cell's, and is positive where its positive end is on top. Bader's charges are left out where their basins were doubtful, and on a slab with covalent bonds between like atoms, where their signs can mislead. Hirshfeld's are on another scale, and are usually several times smaller. ", "in_order": [{"state": "the surface before the step", "is": "a minimum", "lengths_Å": {"Si49–Ge48": 2.38}, "bonded_neighbours_Å": {"Ge48": "Si49 2.38, Si56 2.38, Si33 2.40, Si36 2.41", "Si49": "F73 1.60, Ge48 2.38, Ge41 2.38, Ge52 2.46"}, "hirshfeld_charges_e": {"Ge48": -0.03, "Si49": 0.21}, "gap_eV": {"r²SCAN+rVV10": 1.45, "HSE06-D3(BJ)": 1.89}, "band_edges_from_the_vacuum_eV": {"r²SCAN+rVV10": {"highest_filled": -6.84, "lowest_empty": -5.39}, "HSE06-D3(BJ)": {"highest_filled": -7.19, "lowest_empty": -5.3}}, "dipole_e_Å": -1.09}, {"state": "the arriving gas", "is": "a molecule of F₂", "lengths_Å": {"F81–F82": 1.4}, "bonded_neighbours_Å": {"F81": "F82 1.40", "F82": "F81 1.40"}, "hirshfeld_charges_e": {"F81": 0.0, "F82": 0.0}, "homo_lumo_gap_eV": {"r²SCAN+rVV10": 4.66, "HSE06-D3(BJ)": 7.13}}, {"state": "the surface after the step", "is": "a minimum", "energy_eV": -6.6, "lengths_Å": {"Si49–F81": 1.58, "Ge48–F82": 1.83, "F81–F82": 2.38, "Si49–Ge48": 3.76}, "bonded_neighbours_Å": {"Ge48": "F82 1.83, Si33 2.37, Si56 2.38, Si36 2.38", "Si49": "F81 1.58, F73 1.63, F82 2.10, Ge41 2.44, Ge52 2.44", "F81": "Si49 1.58", "F82": "Ge48 1.83, Si49 2.10"}, "hirshfeld_charges_e": {"Ge48": 0.15, "Si49": 0.35, "F81": -0.18, "F82": -0.16}, "gap_eV": {"r²SCAN+rVV10": 1.62, "HSE06-D3(BJ)": 2.07}, "band_edges_from_the_vacuum_eV": {"r²SCAN+rVV10": {"highest_filled": -7.05, "lowest_empty": -5.43}, "HSE06-D3(BJ)": {"highest_filled": -7.37, "lowest_empty": -5.3}}, "dipole_e_Å": -1.21, "other_bonds_since_the_reactants": "Si49–F82 formed"}]}, "structures": {"about": "Positions in Å of the reacting groups and the atoms that hold them, with the vacuum along +z. The minima and saddles are r²SCAN+rVV10's. The slab is periodic in its plane, so two bonded atoms may be printed a cell apart.", "the surface before the step": "Si33 -0.01 5.45 12.44; Si36 2.72 2.71 12.26; Ge41 4.14 6.76 13.77; Ge48 1.39 4.03 13.77; Si49 3.21 4.95 15.00; Ge52 4.94 3.21 14.92; Si56 0.48 2.17 14.96; F73 2.83 5.33 16.50", "the surface after the step": "Si33 -0.08 5.48 12.36; Si36 2.76 2.69 12.22; Ge41 4.21 6.79 13.91; Ge48 1.18 3.86 13.55; Si49 3.94 5.19 15.73; Ge52 5.02 3.12 15.03; Si56 0.44 2.11 14.97; F73 5.29 5.60 16.55; F81 2.91 5.27 16.93; F82 2.12 4.92 14.71"}, "run_times": ["r²SCAN+rVV10 relaxation in VASP, with the learned potential PET-MAD choosing the steps (80 atoms): 774 s on 16 vCPUs (AMD EPYC).", "r²SCAN+rVV10 single point in VASP, after a rough start in RPBE, 12 runs (80 to 82 atoms): 240 to 1,045 s each on 32 vCPUs (AMD EPYC, Intel Xeon).", "search for the step's paths with the learned potential PET-MAD and D3(BJ), 2 runs (82 atoms): 400 to 5,584 s each on 16 vCPUs (AMD EPYC, Intel Xeon).", "starts for a second search with the learned potential PET-MAD and D3(BJ), 2 runs (82 atoms): 245 to 332 s each on 8 vCPUs (AMD EPYC).", "searches for saddles and their ends with a learned potential, and not DFT, 2 runs (82 atoms): 76 to 182 s each on one shared H100.", "search for the lowest product with the learned potential PET-MAD and D3(BJ) (82 atoms): 276 s on 16 vCPUs (AMD EPYC).", "r²SCAN+rVV10 relaxation in VASP, with the learned potential PET-MAD choosing the steps, 6 runs (80 to 82 atoms): 296 to 1,594 s each on 32 vCPUs (AMD EPYC, Intel Xeon).", "r²SCAN+rVV10 relaxation of a molecule in VASP, with the learned potential PET-MAD choosing the steps (2 atoms): 123 s on 8 vCPUs (AMD EPYC).", "r²SCAN+rVV10 single point of a molecule in VASP, after a rough start in RPBE (2 atoms): 95 s on 8 vCPUs (AMD EPYC).", "rev-vdW-DF2 single point of a molecule in VASP, after a rough start in RPBE (2 atoms): 82 s on 8 vCPUs (AMD EPYC).", "RPBE single point of a molecule in VASP, after a rough start in RPBE (2 atoms): 48 s on 8 vCPUs (AMD EPYC).", "HSE06-D3(BJ) single point of a molecule in VASP, after a rough start in RPBE (2 atoms): 30 s on 8 vCPUs (AMD EPYC).", "rev-vdW-DF2 single point in VASP, after a rough start in RPBE, 7 runs (80 to 82 atoms): 210 to 386 s each on 16 vCPUs (AMD EPYC, Intel Xeon).", "RPBE single point in VASP, after a rough start in RPBE, 7 runs (80 to 82 atoms): 155 to 218 s each on 16 vCPUs (AMD EPYC).", "HSE06-D3(BJ) single point in VASP, after a rough start in RPBE, 7 runs (80 to 82 atoms): 440 to 1,562 s each on 32 vCPUs (AMD EPYC, Intel Xeon).", "r²SCAN+rVV10 force constants by finite differences in VASP, 9 runs (80 to 82 atoms): 2,774 to 8,012 s each on 32 vCPUs (AMD EPYC).", "r²SCAN+rVV10 force constants by finite differences in VASP (2 atoms): 323 s on 8 vCPUs (AMD EPYC).", "r²SCAN+rVV10 search for saddles and their ends in VASP, with the learned potential PET-MAD choosing the steps, 2 runs (82 atoms): 12,466 to 38,842 s each on 32 vCPUs (AMD EPYC, Intel Xeon).", "search for open lines to the bond with the learned potential PET-MAD and D3(BJ) (82 atoms): 540 s on 16 vCPUs (AMD EPYC).", "search for an intact product with the learned potential PET-MAD and D3(BJ) (82 atoms): 397 s on 16 vCPUs (AMD EPYC)."]}